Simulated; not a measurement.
{"material": "amorphous SiO₂/largely crystalline HfO₂ with an oxide layer of P", "family": "dipole layers between amorphous silica and largely crystalline hafnia", "design": {"dopant": "P", "codopant": null, "share": 50}, "added_cations_1e14_per_cm2": {"P": 7.26}, "method": "Learned potentials made this structure. NEP89 quenched the two films, and PET-MAD relaxed them, and then, with every mass set to 25 u, melted the middle of the stack at 5000 K, held it at 3200 K for 4.5 ps, cooled it to 1400 K in 9 ps and then to 100 K, and relaxed it. r²SCAN at 500 eV (PAW, Γ point, dipole correction) then relaxed it for up to 12 steps, towards 0.12 eV/Å. Atoms tagged 0 stayed where the potentials put them, and those tagged 2 moved as one body. The undoped stacks' and crystalline oxides' values were calculated beforehand in the DFT code, with the same PAW files. A threshold shift is the vacuum step of a blank, which is the same stack with a layer of HfO₂, less this stack's. In trials with P alone, no chain of bonds joined the silica to the hafnia in 3 of 16 cells. The shift of such a cell is that of two separate faces with the oxide between them, and not of a bonded gate stack.", "check_against_measurements": "This method missed its check: for six elements, differences between mean shifts were 0.32 V off, where 0.25 was allowed and predicting no change gives 0.44. That supports a large change's direction, and not its size. The other quantities are unchecked. No measured shift was compared for P.", "limits": "There is no silicon channel, gate metal or fixed charge, and the layer was put at the interface by hand. The potentials have no explicit long-range electrostatics. PET-MAD's energies favour large dipoles more than r²SCAN's do, so it probably exaggerates differences between layers. The slab's free faces can set its gap. The melt's height is fixed by an assumed volume for each oxide, which the added thickness mostly repeats.", "note": "This is one small glass. Its step scatters from glass to glass by 0.6 to 1.2 V, depending on the layer, so only the mean of many is a prediction. A state's shares are as the DFT code divides it among the atoms, and another division would give other shares.", "zero_of_the_shifts": "The blank only adds HfO₂ to HfO₂, which should shift nothing, yet its vacuum step lies 0.26 ± 0.05 V from that of the stack with no layer, for an unknown cause. So the zero of these shifts is unsure by about that much, and those from the blank were mostly more negative than the measured ones.", "threshold_shift_of_all_cells_V": {"mean": -0.386, "standard_error": 0.126, "cells": 123, "mean_from_the_stack_with_no_layer": -0.117}, "r2SCAN": {"vacuum_step_hafnia_less_silica_eV": -1.336, "slab_gap_eV": 4.021, "highest_filled_state_shares": {"O": 0.96, "Si": 0.0, "Hf": 0.04, "P": 0.0}, "lowest_empty_state_shares": {"O": 0.38, "Si": 0.0, "Hf": 0.61, "P": 0.02}, "threshold_shift_V": -0.235, "largest_force_left_eV_per_angstrom": 0.111, "dopants": {"P": {"effective_coordination_number": 3.93, "oxygen_bond_angstrom": 1.535, "share_of_its_oxygens_on_Si": 0.03, "share_of_its_oxygens_on_Hf": 0.87}}, "Si_O_Si_bridges": 47, "oxygens_on_one_Si": 2, "O_O_bonds": 0}, "structure_from_the_learned_potentials": {"cell_angstrom": [10.5, 10.5, 30.0], "elements": "O Si Si O O Si Si O O Si O O O O O O Si Si O O O O O Si O O O O O Si O O Si Si Si O O O O O Si O Si O O Si O Si O O O O O O Si Si Si O Si O Si O O O O O Si Si Si O O O O O O O Hf O O Hf Hf O Hf O Hf O O Hf O O O Hf O O Hf O Hf O O Hf O O O O Hf O O O Hf Hf O O O Hf O Hf O Hf O O O Hf O Hf O Hf O O O Hf O O Hf O O Hf O Hf O O O Hf O O P O O P O P O O O O O P O O O O O P O O O O P O P O P O", "tags": "0111011010010010000011001111000001011000110100110100011000110100110110001221211212112121121222211112112222122112222121112112211212111221221121221111111111111111111111111111", "positions_angstrom": [[3.617, 1.126, 7.222], [0.267, 0.704, 11.404], [7.845, 0.738, 11.62], [7.948, 0.915, 10.008], [2.63, 7.328, 5.396], [7.019, 5.68, 11.413], [3.135, 1.434, 11.327], [6.095, 4.151, 5.633], [7.14, 6.965, 12.415], [1.507, 3.139, 6.018], [9.418, 0.23, 5.85], [2.028, 8.441, 9.758], [2.141, 4.634, 5.779], [0.182, 6.115, 5.841], [6.065, 2.898, 9.998], [10.441, 2.784, 5.686], [6.279, 2.517, 5.823], [1.749, 6.162, 6.172], [7.219, 9.412, 6.701], [8.988, 1.961, 7.772], [3.681, 10.47, 11.754], [9.366, 1.0, 12.203], [2.459, 2.173, 5.122], [8.832, 9.543, 6.802], [6.365, 4.365, 12.114], [4.72, 8.236, 10.969], [8.618, 8.014, 10.593], [2.416, 8.123, 12.267], [9.32, 8.074, 6.406], [2.61, 7.685, 8.491], [4.846, 8.746, 6.162], [6.202, 2.205, 7.422], [6.778, 5.261, 6.623], [8.031, 8.318, 12.11], [9.443, 6.507, 6.777], [0.026, 1.172, 9.86], [6.776, 1.782, 12.231], [1.699, 2.822, 7.613], [9.465, 6.393, 8.409], [7.808, 2.2, 5.371], [1.234, 8.219, 11.137], [6.004, 6.111, 10.235], [3.26, 8.761, 5.939], [0.33, 6.884, 10.828], [5.09, 1.649, 5.106], [9.194, 1.832, 6.148], [2.977, 1.596, 9.72], [3.846, 8.912, 12.119], [9.324, 9.931, 8.301], [8.507, 5.44, 10.73], [3.969, 6.852, 8.805], [2.619, 8.9, 7.417], [6.53, 4.688, 8.123], [0.434, 9.583, 11.463], [5.812, 2.917, 11.588], [3.077, 2.262, 8.249], [6.088, 8.315, 7.069], [6.265, 6.781, 6.578], [9.381, 6.66, 10.052], [1.601, 1.493, 11.917], [3.602, 1.123, 5.591], [4.231, 2.541, 11.864], [8.343, 5.433, 6.278], [1.749, 6.509, 7.779], [7.278, 9.751, 11.945], [8.941, 8.547, 13.438], [5.746, 3.326, 8.5], [9.194, 0.898, 8.98], [5.194, 7.378, 9.714], [5.972, 8.356, 8.701], [3.092, 10.142, 5.089], [4.138, 3.494, 8.35], [7.395, 5.869, 18.24], [0.221, 7.847, 22.888], [0.269, 9.599, 24.843], [3.111, 0.443, 20.193], [1.635, 9.597, 23.368], [6.729, 9.644, 21.264], [1.309, 2.635, 21.263], [6.884, 2.59, 23.386], [9.881, 8.066, 20.883], [5.473, 0.845, 22.898], [7.482, 0.887, 20.4], [8.234, 4.809, 15.96], [9.476, 4.341, 24.478], [2.28, 6.876, 18.757], [8.328, 9.594, 24.908], [0.741, 0.664, 16.75], [1.111, 2.026, 15.004], [7.995, 4.34, 23.099], [4.794, 4.435, 16.951], [6.884, 6.091, 23.386], [3.071, 9.595, 24.902], [8.33, 6.094, 24.908], [1.635, 2.596, 23.365], [9.201, 10.188, 20.756], [0.352, 7.568, 17.295], [9.776, 6.763, 15.413], [7.693, 10.43, 15.982], [6.887, 9.592, 23.382], [1.176, 9.478, 21.227], [6.114, 7.974, 18.595], [5.514, 2.59, 24.858], [5.468, 4.34, 22.9], [1.634, 6.097, 23.368], [2.75, 7.847, 23.084], [8.466, 7.925, 17.396], [7.999, 7.842, 23.094], [9.474, 7.843, 24.478], [10.476, 4.116, 20.787], [6.327, 6.034, 21.192], [5.47, 7.836, 22.899], [8.329, 2.59, 24.911], [9.476, 0.844, 24.477], [5.515, 6.089, 24.859], [5.832, 7.95, 20.709], [0.219, 4.346, 22.886], [0.338, 0.916, 20.631], [6.415, 3.614, 19.076], [2.05, 7.752, 16.198], [0.271, 2.596, 24.843], [3.14, 3.859, 17.766], [0.873, 0.456, 18.716], [4.217, 4.344, 24.48], [5.514, 9.593, 24.849], [5.606, 4.127, 20.76], [3.68, 2.078, 18.39], [2.752, 0.845, 23.082], [9.412, 2.431, 20.347], [4.217, 7.843, 24.48], [6.873, 2.611, 21.328], [3.863, 5.115, 19.564], [2.421, 9.055, 19.658], [2.748, 4.349, 23.084], [0.27, 6.094, 24.844], [8.494, 8.678, 15.356], [0.223, 0.85, 22.886], [4.219, 0.843, 24.478], [1.538, 4.556, 19.301], [2.053, 6.112, 21.19], [8.001, 0.843, 23.091], [6.668, 4.181, 17.27], [3.072, 2.596, 24.895], [3.072, 6.097, 24.899], [2.449, 5.75, 19.787], [2.322, 10.212, 15.641], [10.27, 5.569, 17.417], [7.509, 7.357, 18.471], [2.496, 4.155, 15.768], [1.223, 3.318, 15.757], [6.59, 8.101, 15.025], [4.149, 2.665, 20.746], [4.662, 6.483, 14.557], [8.102, 7.722, 19.863], [3.066, 9.383, 17.795], [4.154, 1.479, 19.777], [0.037, 4.281, 15.285], [7.06, 2.269, 16.655], [10.305, 9.332, 16.344], [0.334, 8.286, 19.141], [9.434, 1.53, 16.656], [7.99, 1.094, 16.944], [9.875, 6.028, 20.834], [1.189, 2.856, 17.257], [5.52, 0.849, 19.611], [7.894, 0.66, 18.411], [5.114, 7.86, 14.672], [4.726, 8.823, 13.489], [2.94, 9.002, 16.323], [3.945, 8.224, 20.47], [9.624, 5.351, 16.033], [4.391, 8.684, 15.879]]}, "structure_after_r2SCAN": {"cell_angstrom": [10.5, 10.5, 30.0], "elements": "O Si Si O O Si Si O O Si O O O O O O Si Si O O O O O Si O O O O O Si O O Si Si Si O O O O O Si O Si O O Si O Si O O O O O O Si Si Si O Si O Si O O O O O Si Si Si O O O O O O O Hf O O Hf Hf O Hf O Hf O O Hf O O O Hf O O Hf O Hf O O Hf O O O O Hf O O O Hf Hf O O O Hf O Hf O Hf O O O Hf O Hf O Hf O O O Hf O O Hf O O Hf O Hf O O O Hf O O P O O P O P O O O O O P O O O O O P O O O O P O P O P O", "tags": "0111011010010010000011001111000001011000110100110100011000110100110110001221211212112121121222211112112222122112222121112112211212111221221121221111111111111111111111111111", "positions_angstrom": [[3.617, 1.126, 7.222], [0.26, 0.694, 11.4], [7.853, 0.722, 11.621], [7.947, 0.89, 10.009], [2.63, 7.328, 5.396], [6.98, 5.639, 11.364], [3.135, 1.407, 11.32], [6.095, 4.151, 5.633], [7.058, 6.945, 12.331], [1.507, 3.139, 6.018], [9.418, 0.23, 5.85], [1.998, 8.433, 9.748], [2.141, 4.634, 5.779], [0.182, 6.115, 5.841], [6.066, 2.878, 9.992], [10.441, 2.784, 5.686], [6.279, 2.517, 5.823], [1.749, 6.162, 6.172], [7.219, 9.412, 6.701], [8.988, 1.961, 7.772], [3.681, 10.445, 11.768], [9.366, 0.999, 12.204], [2.459, 2.173, 5.122], [8.832, 9.543, 6.802], [6.361, 4.332, 12.096], [4.723, 8.225, 10.977], [8.594, 7.996, 10.56], [2.383, 8.114, 12.25], [9.32, 8.074, 6.406], [2.61, 7.685, 8.491], [4.846, 8.746, 6.162], [6.202, 2.205, 7.422], [6.778, 5.261, 6.623], [7.991, 8.267, 12.064], [9.443, 6.507, 6.777], [0.024, 1.17, 9.859], [6.768, 1.754, 12.223], [1.699, 2.822, 7.613], [9.465, 6.393, 8.409], [7.808, 2.2, 5.371], [1.204, 8.209, 11.126], [5.967, 6.071, 10.191], [3.26, 8.761, 5.939], [0.303, 6.87, 10.831], [5.09, 1.649, 5.106], [9.194, 1.832, 6.148], [2.982, 1.575, 9.714], [3.823, 8.881, 12.122], [9.324, 9.931, 8.301], [8.483, 5.424, 10.711], [3.969, 6.852, 8.805], [2.619, 8.9, 7.417], [6.53, 4.688, 8.123], [0.396, 9.568, 11.453], [5.803, 2.886, 11.579], [3.077, 2.262, 8.249], [6.088, 8.315, 7.069], [6.265, 6.781, 6.578], [9.367, 6.639, 10.04], [1.603, 1.468, 11.913], [3.602, 1.123, 5.591], [4.228, 2.512, 11.859], [8.343, 5.433, 6.278], [1.749, 6.509, 7.779], [7.308, 9.732, 11.971], [8.856, 8.321, 13.442], [5.746, 3.326, 8.5], [9.192, 0.896, 8.979], [5.19, 7.375, 9.711], [5.972, 8.356, 8.701], [3.092, 10.142, 5.089], [4.138, 3.494, 8.35], [7.196, 5.154, 18.115], [0.093, 6.977, 22.897], [0.142, 8.728, 24.852], [2.864, -0.345, 20.153], [1.508, 8.726, 23.377], [6.622, 8.779, 21.274], [1.203, 1.797, 21.253], [6.757, 1.72, 23.396], [9.759, 7.228, 20.867], [5.346, -0.025, 22.907], [7.32, 0.027, 20.39], [8.05, 3.952, 15.91], [9.348, 3.471, 24.488], [2.316, 6.098, 18.926], [8.201, 8.724, 24.917], [0.436, -0.029, 16.693], [0.831, 1.308, 14.944], [7.868, 3.47, 23.109], [4.591, 3.72, 16.973], [6.757, 5.221, 23.395], [2.944, 8.725, 24.912], [8.202, 5.224, 24.917], [1.508, 1.726, 23.374], [9.076, 9.369, 20.701], [-0.049, 6.935, 17.225], [9.393, 6.034, 15.285], [7.374, 9.7, 15.965], [6.76, 8.722, 23.391], [1.036, 8.597, 21.193], [5.923, 7.222, 18.639], [5.387, 1.72, 24.868], [5.341, 3.469, 22.909], [1.507, 5.227, 23.377], [2.623, 6.977, 23.093], [8.221, 7.263, 17.371], [7.871, 6.972, 23.104], [9.347, 6.973, 24.487], [10.385, 3.278, 20.789], [6.215, 5.171, 21.204], [5.342, 6.966, 22.909], [8.201, 1.72, 24.921], [9.349, -0.027, 24.486], [5.388, 5.218, 24.868], [5.708, 7.096, 20.757], [0.091, 3.475, 22.896], [0.233, 0.081, 20.592], [6.349, 2.857, 19.077], [1.774, 7.094, 16.381], [0.144, 1.726, 24.853], [2.946, 3.052, 17.743], [0.645, -0.318, 18.622], [4.09, 3.474, 24.49], [5.386, 8.722, 24.858], [5.488, 3.271, 20.765], [3.528, 1.308, 18.403], [2.625, -0.026, 23.091], [9.321, 1.622, 20.336], [4.09, 6.973, 24.49], [6.744, 1.738, 21.324], [3.772, 4.213, 19.62], [2.347, 8.168, 19.662], [2.621, 3.478, 23.093], [0.143, 5.224, 24.854], [8.199, 8.016, 15.262], [0.096, -0.02, 22.895], [4.091, -0.027, 24.488], [1.441, 3.776, 19.234], [1.932, 5.139, 21.244], [7.874, -0.028, 23.101], [6.463, 3.427, 17.261], [2.944, 1.725, 24.904], [2.944, 5.227, 24.909], [2.387, 4.896, 19.838], [2.133, 9.528, 15.85], [10.032, 4.905, 17.31], [7.31, 6.618, 18.448], [2.34, 3.338, 15.712], [1.016, 2.594, 15.694], [6.316, 7.424, 14.924], [4.02, 1.81, 20.781], [4.363, 6.2, 13.798], [7.974, 6.886, 19.824], [3.159, 8.557, 17.866], [3.97, 0.654, 19.785], [-0.104, 3.632, 15.205], [6.716, 1.496, 16.665], [9.994, 8.667, 16.244], [0.207, 7.436, 19.09], [9.114, 0.832, 16.626], [7.689, 0.354, 16.929], [9.787, 5.208, 20.815], [0.934, 2.144, 17.201], [5.314, -0.025, 19.637], [7.653, -0.111, 18.389], [4.865, 7.421, 14.401], [4.646, 8.726, 13.538], [2.768, 8.274, 16.43], [3.835, 7.464, 20.614], [9.384, 4.626, 15.936], [4.085, 7.854, 15.751]]}, "run_times": ["melt and quench of 2 cells with the learned potential PET-MAD, 64 runs (172 atoms): 2,562 to 6,478 s each on 4 vCPUs (AMD EPYC, Intel Xeon).", "r²SCAN relaxation, 127 runs (172 atoms): 106 to 929 s each on 16 vCPUs (AMD EPYC, Intel Xeon).", "HSE06 single point, 4 runs (172 atoms): 365 to 768 s each on 16 vCPUs (AMD EPYC, Intel Xeon)."]}